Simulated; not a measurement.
{"material": "amorphous B₀.₅Si₀.₅O₀.₃₉N₀.₉₁ on GaN", "family": "amorphous insulators on GaN and silicon carbide", "design": {"channel": "GaN", "host": "Si", "guest": "B", "share": 0.5, "nitrogen": 0.7}, "what": "band alignment of amorphous B₀.₅Si₀.₅O₀.₃₉N₀.₉₁ on GaN(0001)", "method": "The line-up is the mean of 10 stacks in r²SCAN, and the insulator's edges are the median of 4 vibrating cells in dielectric-dependent PBE0. All were quenched with the learned potential PET-MAD. The channel's edges are HSE06's, with spin–orbit coupling. The code is our DFT code, but for the channel's lattice and spin–orbit shift and the permittivity, which are VASP's. The interfaces are abrupt, with no interlayer. A stack has a gap if r²SCAN gives it over 0.3 eV at its one k-point. The others are averaged in, and the barriers are unsound if they are the majority. The optical permittivity is from r²SCAN in VASP.", "check_against_measurements": {"summary": "Barriers for holes were compared with 18 photoemission values from three groups, mostly of simple oxides on GaN. A change of insulator within one group's values was 0.63 eV off, against 1.03 eV for predicting no change, but among the metal oxides alone it was hardly better than predicting no change. Barriers for electrons failed the same check (1.6 eV off, no better than no change), and oxynitrides, the interface's own dipole and the other properties are unchecked.", "properties": {"barrier for holes": {"bar": "missed, with an error in a change of 0.63 eV, where 0.5 was allowed and predicting no change gives 1.03", "least_change_taken_as_resolved": "0.65 eV"}}, "failed": {"barrier for electrons": "an error in a change of 1.63 eV, against a bar of 0.50 and 1.60 for predicting no change"}}, "known_limit": "Against 12 measured cases on GaN and SiC, ten of this method's conduction edges were within about 0.8 eV, as often high as low. MgO's was about 3 eV too low, and that of an oxide of Al and Ti 1.5 eV too high. So a change in the barrier for electrons between insulators was no better than predicting none.", "caveats": ["By our own rule, a cell is partly crystallised if its cations' strongest Bragg peak is over half a perfect crystal's. Glassy ones have 0.15 to 0.4 of it, and some lie between.", "The hybrid's gaps of these glasses can miss those of real films by about 2 eV either way. Silica's is 9.9 eV against a measured 8.9 (Afanas'ev and Stesmans, 2000), and MgO's barriers on GaN are 2.3 eV for holes and 0.1 for electrons, against a measured 1.2 and 2.8 (Supardan and colleagues, 2019)."], "against_photoemission": "This very pair wasn't compared. In the check's Si₃N₄ on GaN, the barrier for holes is 0.53 eV above one group's measured value. Nitrogen moves the valence edge, and this design may miss by another amount.", "percent_of_stacks_with_a_gap": 60.0, "channel_gap_ev": 3.154, "values": {"electron_barrier_ev": 3.279, "hole_barrier_ev": -0.214, "insulator_gap_ev": 6.22, "density_g_cm3": 2.264, "optical_permittivity": 2.944}, "standard_errors_of_sampling": {"electron_barrier_ev": 0.314, "hole_barrier_ev": 0.224, "insulator_gap_ev": 0.266, "density_g_cm3": 0.065, "optical_permittivity": 0.04}, "partly_crystallised_but_counted_with_the_rest": {"stacks": "0 of 10", "cells_of_the_glass": "0 of 4"}, "definitions": "The barrier for holes is the channel's valence edge less the insulator's, and that for electrons is the insulator's conduction edge less the channel's. By our own rule, the glass's valence edge passes over one filled level for every 20 anions, which in oxides usually puts it 0.2 to 0.7 eV under the highest, and with nitrogen can put it further. Its conduction edge passes over up to as many empty levels that are spread over fewer than ten atoms.", "run_times": ["r²SCAN and HSE06 on the channel's crystal in our DFT code (4 atoms): 11 s on 16 vCPUs (Intel Xeon).", "melt, quench and vibrations of the glass with PET-MAD, 6 runs (138 atoms): 3,521 to 3,657 s each on 4 vCPUs (AMD EPYC).", "r²SCAN relaxation of the glass in our DFT code, with no result, 2 runs: 239 to 408 s each on 16 vCPUs (AMD EPYC, Intel Xeon).", "r²SCAN relaxation of the glass in our DFT code, 4 runs (138 atoms): 131 to 384 s each on 16 vCPUs (AMD EPYC, Intel Xeon).", "levels of the glass in our DFT code, once with HSE06 and twice with dielectric-dependent PBE0, 4 runs (138 atoms): 196 to 480 s each on 16 vCPUs (AMD EPYC, Intel Xeon).", "melt and quench of the insulator on the channel with PET-MAD, 10 runs (317 atoms): 929 to 4,450 s each on 16 vCPUs (AMD EPYC, Intel Xeon).", "r²SCAN relaxation of the stack in our DFT code, 10 runs (407 atoms): 324 to 1,122 s each on 16 vCPUs (AMD EPYC, Intel Xeon)."]}